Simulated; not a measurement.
{"formula": "Rb3Ag2HAs4O14", "space_group": "P-1", "property": "relaxed structure and formation energy", "method": {"name": "r²SCAN", "program": "dft", "known_error": "On oxides and halides in our tests, it missed measured formation enthalpies by 0.07 eV per atom and volumes by 1% on average. Its competing phases and elements may have used any of our builds. Put on one zero, their energies agreed within 0.13 meV per atom in nine of ten, but about one magnetic run in fifty ended in another state."}, "notes": ["The hull is built from a list of measured and predicted phases of these elements, in the same method. Most of those were relaxed by a learned potential and then loosely by DFT, which in a few left the potential's cell as it was.", "In our tests the cohesive energies of 22 transition metals missed by 0.4 eV per atom on average, and a compound carries its elements' errors in proportion.", "A label such as Rb1 counts that element's sites, in the structure's order.", "Our list of phases has no other structure of this formula, so none was compared.", "Its gap is called direct or indirect in the zone of the magnetic cell, which is twice as large as the crystal's primitive cell and folds its bands.", "r²SCAN can choose the wrong magnetic order, or give one to a crystal that really has none."], "caution": "Some of these results are doubtful; see the notes after them.", "structure": {"cell": {"a": 5.755, "b": 6.012, "c": 13.355, "alpha": 91.19, "beta": 100.78, "gamma": 117.46}, "sites": [["Rb", "1a", 0, 0, 0], ["Rb", "2i", 0.2089, 0.8618, 0.5655], ["Ag", "2i", 0.0093, 0.7359, 0.2757], ["H", "1e", 0.5, 0.5, 0], ["As", "2i", 0.4074, 0.4534, 0.3444], ["As", "2i", 0.4336, 0.6934, 0.1448], ["O", "2i", 0.2349, 0.1226, 0.8114], ["O", "2i", 0.2536, 0.3825, 0.6183], ["O", "2i", 0.2677, 0.6287, 0.3783], ["O", "2i", 0.2599, 0.8405, 0.1668], ["O", "2i", 0.2825, 0.1694, 0.3815], ["O", "2i", 0.3333, 0.4177, 0.2074], ["O", "2i", 0.3546, 0.5797, 0.0201]], "relaxed_in": "r²SCAN", "before_relaxation": {"source": "a calculated one from the Open Quantum Materials Database", "space_group": "P-1", "cell": {"a": 5.769, "b": 5.917, "c": 12.959, "alpha": 90.82, "beta": 101.41, "gamma": 118.35}, "sites": [["Rb", "1a", 0, 0, 0], ["Rb", "2i", 0.2123, 0.862, 0.5704], ["Ag", "2i", 0.0032, 0.7342, 0.272], ["H", "1e", 0.5, 0.5, 0], ["As", "2i", 0.402, 0.4493, 0.3442], ["As", "2i", 0.436, 0.7099, 0.1396], ["O", "2i", 0.2245, 0.0961, 0.8117], ["O", "2i", 0.2509, 0.3765, 0.6163], ["O", "2i", 0.2613, 0.6281, 0.3801], ["O", "2i", 0.2713, 0.8679, 0.1665], ["O", "2i", 0.2775, 0.1566, 0.385], ["O", "2i", 0.3249, 0.4153, 0.2002], ["O", "2i", 0.3583, 0.5959, 0.008]]}}, "values": {"formation_energy_eV_per_atom": -1.34, "energy_above_hull_meV_per_atom": 5, "cohesive_energy_eV_per_atom": 3.91, "band_gap_eV": 0.92, "gap_is_direct": true, "least_direct_gap_eV": 0.92, "density_g_per_cm3": 4.14, "volume_Å3_per_atom": 16.66, "magnetic_order": "antiferromagnetic", "kind_of_order_is_decided_in_this_method": true, "net_moment_μB_per_formula_unit": 0.0, "dimensions_of_bonding": 3, "is_polar": false, "nearest_neighbours_Å": {"H–O": 1.2, "As–O": 1.65, "Ag–O": 2.14, "Rb–O": 2.88}, "neighbours": {"Rb1": "10 O at 2.88 to 3.46 Å [2 more O at 3.90 Å]", "Rb2": "10 O at 2.97 to 3.56 Å [1 more O at 3.99 Å]", "Ag": "5 O (2 at 2.14, 2 at 2.16 and 1 at 2.55 Å) [AgO₅ square pyramid]", "H": "2 O at 1.20 Å (180° apart)", "As1 and As2": "4 O at 1.65 to 1.78 Å [AsO₄ tetrahedron, angles 103 to 114°]", "O1": "1 As at 1.68 Å, 1 Ag at 2.14 Å (As–O–Ag 121°) and 2 Rb at 3.02 and 3.56 Å", "O2 and O3": "1 As at 1.69 Å, 1 Ag at 2.16 Å (As–O–Ag 124 to 126°) and 3 Rb at 2.99 to 3.19 Å", "O4": "1 As at 1.67 Å, 1 Ag at 2.14 Å (As–O–Ag 123°) and 1 Rb at 2.88 Å", "O5": "1 As at 1.65 Å, 1 Ag at 2.55 Å (As–O–Ag 130°) and 3 Rb (2 at 2.97 and 1 at 3.08 Å)", "O6": "2 As at 1.77 and 1.78 Å (118° apart) and 1 Rb at 3.31 Å", "O7": "1 H at 1.20 Å, 1 As at 1.68 Å and 2 Rb at 3.10 and 3.46 Å"}, "shortest_distances_of_other_pairs_Å": {"Rb–As": 3.59, "Rb–Rb": 3.72, "Rb–Ag": 3.78}, "lowest_mixture_of_other_formulas": [{"formula": "RbAsO3", "space_group": "P2_1/c", "share_of_atoms": 0.486, "formation_energy_eV_per_atom": -1.665, "structure_is_from": "Alexandria"}, {"formula": "Ag3AsO4", "space_group": "C2/c", "share_of_atoms": 0.222, "formation_energy_eV_per_atom": -0.757, "structure_is_by_analogy": true}, {"formula": "RbHAs2O6", "space_group": "P2_1/c", "share_of_atoms": 0.139, "formation_energy_eV_per_atom": -1.461, "structure_is_by_analogy": true}, {"formula": "RbH2AsO4", "space_group": "Fdd2", "share_of_atoms": 0.111, "formation_energy_eV_per_atom": -1.468, "structure_is_from": "OQMD"}, {"formula": "O2", "space_group": "C2/m", "share_of_atoms": 0.042, "formation_energy_eV_per_atom": -0.028, "structure_is_from": "the Materials Project"}], "energy_above_that_mixture_meV_per_atom": 5}, "notes_on_the_results": {"notes": ["DFT reaches this structure both by itself and after a learned potential has taken the relaxation's first steps. No distortion of lower symmetry was looked for, except any that an order of spins or orbitals brings, so the crystal may be unstable against one.", "Through its 5 O, Ag shares corners with 5 As. Through its 4 O, As1 shares corners with 3 Ag and 1 As (As–O–As 118°). Through its 4 O, As2 shares corners with 2 Ag and 1 As (As–O–As 118°). That count leaves out Rb.", "The formation energy is relative to bcc Rb, fcc Ag, H₂ molecules, black As (not its usual form) and O₂ molecules.", "Without a U, the gap in r²SCAN of a compound with moments on an open d shell can be several times too narrow."]}, "run_times": {"relaxation_and_ground_state": ["The learned potential PET-MAD, first guess at the structure, which DFT may not use (24 atoms): 21 s on 4 vCPUs (AMD EPYC).", "r²SCAN single point, 28 runs: from 3 s (24 atoms, 32 k-points, light settings) to 85 s (48 atoms, 60 k-points, spin-polarised) on 16 vCPUs, summing to 10 min.", "r²SCAN relaxation, 3 runs (spin-polarised): from 31 s (24 atoms, 30 k-points, 7 steps) to 79 s (48 atoms, 30 k-points, 8 steps) on 16 vCPUs (Intel Xeon), summing to 2.7 min.", "r²SCAN single point with band energies, 3 runs (48 atoms, 60 k-points, spin-polarised): from 83 s (bands at 30 k-points) to 2.7 min (bands at 108 k-points) on 16 vCPUs (Intel Xeon), summing to 6.7 min.", "Together these used 5.2 vCPU-hours."]}}